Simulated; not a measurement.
{"formula": "Co2RhSi2", "space_group": "P4/mbm", "property": "plasma frequency and Fermi velocity", "method": {"name": "r²SCAN", "program": "The DFT code and BoltzTraP2 26.3.1", "known_error": "In our tests on 28 metals, its plasma frequencies missed the measured ones by 13% in the median and were mostly too high, most of all in the magnets Fe and FeSn, at 1.7 and 2.6 times the measured."}, "notes": ["BoltzTraP2 interpolated the bands from 1978 irreducible k-points. The sums over the Fermi surface are at 300 K, without spin–orbit coupling. The plasma frequency is Drude's, unscreened. All electrons are taken to have one mean free path λ, which isn't calculated. Correlations that make electrons heavier are left out.", "These are the figures of the magnetic order that is given, and can change much with that order.", "The remaining notes are on the crystal's structure and ground state.", "r²SCAN puts the magnetic metals Cr, Fe and Co too low in energy beside many of their compounds, so one that has been made can seem unstable, most of all where that element is among its competing phases.", "r²SCAN can give a metal moments that are too large, or that the real one lacks, and can choose the wrong order."], "structure": {"cell": {"a": 6.536, "c": 2.656}, "sites": [["Co", "4g", 0.1442, 0.6442, 0], ["Rh", "2b", 0, 0, 0.5], ["Si", "4h", 0.3501, 0.8501, 0.5]], "relaxed_in": "r²SCAN", "starting_structure": "a calculated one from the Alexandria database"}, "values": {"plasma_frequency_eV": 3.94, "rms_fermi_velocity_1e5_m_per_s": 3.26, "resistivity_times_mean_free_path_1e-16_ohm_m2": 11.0, "lowest_plasma_frequency_eV": 3.4, "highest_plasma_frequency_eV": 4.83, "resistivity_times_mean_free_path_along_best_axis_1e-16_ohm_m2": 7.56, "resistivity_times_mean_free_path_along_worst_axis_1e-16_ohm_m2": 14.2}, "ground_state": {"method": "r²SCAN", "program": "dft", "energy_above_hull_meV_per_atom": 129, "magnetic_order": "antiferromagnetic"}, "notes_on_the_results": {"notes": ["The plasma frequency is 3.40 eV in the ab plane and 4.83 along c, with a root mean square of 3.94. On their own k-mesh, these sums have 0.64 states per eV and atom at the Fermi level.", "The resistivity times λ is 14.2 × 10⁻¹⁶ Ω m² in the ab plane and 7.56 along c, with a harmonic mean of 11.0."]}, "run_times": {"this_property": ["r²SCAN single point with band energies, 11 runs (10 atoms, 792 k-points, spin-polarised): from 15 s (bands at 288 k-points) to 31 s (bands at 117 k-points) on 16 vCPUs, summing to 4.0 min.", "BoltzTraP2, band interpolation and Boltzmann transport, 4 runs (10 atoms): from 7 s (16 bands, 117 irreducible k-points) to 33 s (18 bands, 1,978 irreducible k-points) on 4 vCPUs (AMD EPYC), summing to 61 s.", "Together these used 69 vCPU-minutes."]}}